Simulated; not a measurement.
{"formula": "Pb0.257Ba0.743Se", "space_group": "Fm-3m", "property": "random alloy", "of": {"alloy": "Pb1-xBaxSe", "x": 0.743}, "method": {"name": "r²SCAN+rVV10 on a special quasirandom cell of 70 atoms, at 0 K and without the entropy of mixing; the gap is HSE06's without spin–orbit coupling, self-consistent on one k-point, plus what a dense mesh adds in the end members, and with degenerate band edges averaged", "program": "The DFT code, and icet 4.0 for the arrangement", "known_error": "In our tests on seven alloys with a gap and no moments, whose interaction parameters were between 0 and 0.25 eV, those lay 0.03 eV from measured or fitted values on average, usually above."}, "notes": ["The distances are means over each shared site's 6 nearest atoms.", "The formation energy is relative to bcc Ba, fcc Pb and trigonal Se."], "values": {"band_gap_eV": null, "end_members_gaps_in_this_structure_eV": {"PbSe": 0.72, "BaSe": 2.81}, "mixing_energy_meV_per_atom": 14.6, "interaction_parameter_eV_per_shared_site": 0.153, "formation_energy_eV_per_atom": -1.937, "density_g_per_cm3": 5.68, "volume_Å3_per_atom": 34.24, "volume_above_vegards_law_percent": 0.3, "mean_nearest_neighbour_distances_Å": {"Pb–Se": 3.18, "Ba–Se": 3.27}}, "structure": {"cell": {"a": 6.494}, "sites": [[{"Pb": 0.257, "Ba": 0.743}, "4a", 0, 0, 0], ["Se", "4b", 0.5, 0.5, 0.5]], "relaxed_in": "r²SCAN+rVV10", "starting_structure": "one between the relaxed PbSe and BaSe, both begun in the structure of PbSe, which is a measured one from the Crystallography Open Database"}, "ground_state": {"method": "r²SCAN+rVV10", "program": "dft", "energy_above_hull_meV_per_atom": 15}, "notes_on_the_results": {"notes": ["Its gap in HSE06 has no value. Taken as they stand, this cell's levels give 2.87 eV, but that is 0.6 eV above the line between the end members' gaps, and so small a cell probably lacks the clusters that would narrow it.", "The structure is the supercell's average, in PbSe's symmetry, and the atoms lie up to 0.18 Å from its sites. A learned potential took the relaxation's first steps, and DFT finished it."]}, "run_times": {"this_property": ["r²SCAN+rVV10 single point, 3 runs (2 atoms): from 3 s (6×6×6 k-mesh, spin-polarised) to 3 s (6×6×6 k-mesh) on 4 vCPUs (AMD EPYC 9R45), summing to 9 s.", "r²SCAN+rVV10 relaxation (2 atoms, 7×7×7 k-mesh, 4 steps): 10 s on 4 vCPUs (AMD EPYC 7R43).", "r²SCAN+rVV10 single point with band energies, 2 runs (2 atoms, 7×7×7 k-mesh): 3 s (bands at 73 k-points) and 3 s (bands at 3 k-points) on 4 vCPUs (Intel Xeon 6975P-C).", "r²SCAN+rVV10+SOC single point with band energies (2 atoms, 6×6×6 k-mesh, bands at 6 k-points): 4 s on 4 vCPUs (AMD EPYC 9R45).", "r²SCAN+rVV10+SOC single point with density of states (2 atoms, 13×13×13 k-mesh): 9 s on 4 vCPUs (AMD EPYC).", "The learned potential PET-MAD, first guess at the structure, which DFT may not use (2 atoms): 12 s on 4 vCPUs (Intel Xeon).", "r²SCAN+rVV10 single point, 4 runs (2 atoms): from 5 s (5×5×5 k-mesh, spin-polarised) to 8 s (280 k-points) on 4 vCPUs (AMD EPYC), summing to 25 s.", "r²SCAN+rVV10 relaxation, 4 runs (2 atoms): from 5 s (5×5×5 k-mesh, 2 steps) to 7 s (4×4×4 k-mesh, 6 steps) on 4 vCPUs (AMD EPYC), summing to 24 s.", "r²SCAN+rVV10 relaxation (70 atoms, 2×2×2 k-mesh, 6 steps): 2.4 min on 16 vCPUs (Intel Xeon).", "r²SCAN+rVV10 single point with band energies, 5 runs (2 atoms): from 5 s (5×5×5 k-mesh, bands at 47 k-points) to 5 s (35 k-points, bands at 3 k-points) on 4 vCPUs (AMD EPYC), summing to 25 s.", "r²SCAN+rVV10 single point with band energies (70 atoms, 1 k-point, bands at 4 k-points): 34 s on 16 vCPUs (AMD EPYC).", "The learned potential PET-MAD, relaxations of the shaken end members, with the choice of their supercell (70 atoms): 36 s on 4 vCPUs (AMD EPYC).", "HSE06 single point with band energies (2 atoms, 6×6×6 k-mesh, bands at 3 k-points): 10 s on 16 vCPUs (AMD EPYC).", "HSE06 single point with band energies, 3 runs (2 atoms, bands at 3 k-points): from 6 s (5×5×5 k-mesh) to 7 s (35 k-points) on 16 vCPUs, summing to 19 s.", "icet and the learned potential PET-MAD, search for a special quasirandom structure, and its relaxation to start DFT from (70 atoms): 35 s on 4 vCPUs (AMD EPYC).", "r²SCAN+rVV10+SOC single point with band energies, 2 runs (2 atoms, 35 k-points, bands at 3 k-points): 7 s each on 4 vCPUs (AMD EPYC).", "HSE06 single point with unfolded bands (70 atoms, 1 k-point, bands at 2 k-points): 15 min on 32 vCPUs (AMD EPYC).", "Together these used 9.1 vCPU-hours.", "Of these, the runs added for a random alloy's supercell (methods run: r²SCAN+rVV10, a learned potential, HSE06, r²SCAN+rVV10+SOC) used 9.1 vCPU-hours.", "A calculation may also rest on runs that weren't added for it.", "Its runs, timed or not, include those on its pure end members."]}}